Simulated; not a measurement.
{"formula": "CsCu2TcBr8", "space_group": "C2/m", "property": "electric field gradients and quadrupole couplings", "method": {"name": "r²SCAN+U+rVV10 (U = 3 eV on Cu)", "program": "dft", "known_error": "In our tests on 74 crystals, none a known magnet or with a U, 83 quadrupole couplings lay typically 10% from the measured ones, but small ones can be far off, and in four salts with nearly degenerate d orbitals Fe's Mössbauer splittings were mostly 1.6 to 3 times too large."}, "notes": ["The gradients are for atoms at rest. Vzz is the tensor's principal value of largest size. A coupling is the size of eQVzz/h, for the isotope's tabulated quadrupole moment Q (Stone, IAEA, INDC(NDS)-0833, 2021). A site's number counts its element's sites in the structure's order.", "The gradients are those of the magnetic state, whose order, uneven filling of the orbitals or slight distortion can give a site a gradient or an asymmetry that the structure's symmetry forbids. Where it makes a site's atoms differ, the largest is given. An NQR line leaves out the hyperfine field of that order, which would split it.", "The remaining notes are on the crystal's structure and ground state.", "r²SCAN+U+rVV10 can choose the wrong magnetic order, or give one to a crystal that really has none."], "caution": "Some of these results are doubtful; see the notes after them.", "structure": {"cell": {"a": 10.689, "b": 7.173, "c": 9.607, "beta": 106.83}, "sites": [["Cs", "2a", 0, 0, 0], ["Cu", "4i", 0.3984, 0, 0.6899], ["Tc", "2c", 0, 0, 0.5], ["Br", "4i", 0.2253, 0, 0.469], ["Br", "4i", 0.3553, 0, 0.9155], ["Br", "8j", 0.0625, 0.247, 0.6946]], "relaxed_in": "r²SCAN+U+rVV10 (U = 3 eV on Cu)", "starting_structure": "a calculated one from the Alexandria database"}, "values": {"sites": {"Cs": {"Vzz_1e21_V_per_m2": 6.58, "asymmetry": 0.16, "isotope": "133Cs", "quadrupole_coupling_size_MHz": 0.545, "highest_NQR_line_MHz": 0.117}, "Cu": {"Vzz_1e21_V_per_m2": -1.9, "asymmetry": 0.94, "Vzz_axis": "towards a neighbouring Br", "isotope": "63Cu", "quadrupole_coupling_size_MHz": 10.1, "highest_NQR_line_MHz": 5.75}, "Tc": {"Vzz_1e21_V_per_m2": -1.89, "asymmetry": 0.82, "isotope": "99Tc", "quadrupole_coupling_size_MHz": 5.88, "highest_NQR_line_MHz": 0.925}, "Br1": {"Vzz_1e21_V_per_m2": 29.8, "asymmetry": 0.8, "isotope": "79Br", "quadrupole_coupling_size_MHz": 223, "highest_NQR_line_MHz": 123}, "Br2": {"Vzz_1e21_V_per_m2": 26.5, "asymmetry": 0.98, "isotope": "79Br", "quadrupole_coupling_size_MHz": 198, "highest_NQR_line_MHz": 114}, "Br3": {"Vzz_1e21_V_per_m2": 29.5, "asymmetry": 0.59, "isotope": "79Br", "quadrupole_coupling_size_MHz": 220, "highest_NQR_line_MHz": 116}}}, "ground_state": {"method": "r²SCAN+U+rVV10", "program": "dft", "energy_above_hull_meV_per_atom": 76, "magnetic_order": "antiferromagnetic"}, "notes_on_the_results": {"notes": ["By Löwdin's projections, Cu's d orbitals hold 9.83 electrons, and dxy + dx²−y² − (dxz + dyz)/2 − dz² is +0.03, with z along the axis of Vzz. These counts move charge from anions to cations, so they compare only between sites with like neighbours, and to about 0.03 electron. A positive imbalance makes Vzz more positive, but uneven p orbitals, which aren't counted, often outweigh it.", "Where the asymmetry is near 1, Vzz's sign and axis say little.", "The remaining notes are on the crystal's structure and ground state.", "The crystal has moments on Tc, which has no U, and in our tests on such compounds the gap in r²SCAN+U+rVV10 was typically a third of HSE06's."]}, "run_times": {"this_property": ["r²SCAN+U+rVV10 single point with electric field gradients (24 atoms, 60 k-points, spin-polarised): 59 s on 16 vCPUs (Intel Xeon).", "r²SCAN+U+rVV10 single point (24 atoms, 60 k-points, spin-polarised): 71 s on 16 vCPUs (Intel Xeon).", "Together these used 35 vCPU-minutes."]}}